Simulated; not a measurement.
{"formula": "Ti3InN", "space_group": "C2/m", "property": "orbital make-up of the electronic states", "method": {"name": "r²SCAN, with Löwdin's projections of the states", "program": "our DFT code", "known_error": "In our tests on 61 crystals, our DFT code and VASP agreed within 0.05 eV on a centre and 1 point on a share nine times in ten, but another choice of orbitals often changes a share by 10 to 60% of itself, and typically moves a centre by 0.1 eV, or by 0.3 for an early metal's d and 0.7 for a metal's p."}, "notes": ["Our DFT code projects the states on free atoms' orbitals, made orthogonal by Löwdin's method, and our own script averages over energy, so counts and shares are approximate.", "A shell's centre is the mean energy of the middle 80% of its filled states, over all its element's atoms, and its marks are the means around their 10% and 90% points. Its count includes its share of the bonds, so a formally empty shell has one too.", "What a shell has below the lowest energy that is counted, as in the 2s bands of N, O and F, is left out, so its count can be short.", "Energies are from the Fermi level, and states are counted down to −12 eV, or −17 for In 5s. A shell may have gaps between its marks, so its centre is a mean and needn't be a level. Weight in a distant band can pull a mark far out, and the centre too.", "Densities of states are of both spins, and are converged to about 5%, except beside narrow peaks and in dips. Those at the Fermi level are averaged over about 0.1 eV, so beside a steep edge they take in its tail.", "The rest of the states lies in shells that aren't named, such as most elements' outer s, or in no orbital, as between the atoms. Most metals' empty p shells aren't projected on, so their neighbours' counts and shares take in part of that weight.", "These states are calculated without spin–orbit coupling, which would split In 5p."], "caution": "The crystal's structure or ground state is in some doubt; see the notes after the results.", "structure": {"cell": {"a": 9.877, "b": 4.147, "c": 8.098, "beta": 115.19}, "sites": [["Ti", "4i", 0.1107, 0, 0.1826], ["Ti", "4i", 0.1327, 0, 0.6836], ["Ti", "4i", 0.3536, 0, 0.0544], ["In", "4i", 0.386, 0, 0.5716], ["N", "4i", 0.1206, 0, 0.9318]], "relaxed_in": "r²SCAN", "starting_structure": "a calculated one from the Alexandria database"}, "values": {"filled_shells": {"Ti 3d": {"electrons_per_atom": 2.8, "centre_eV": -1.83, "lower_mark_eV": -5.6, "upper_mark_eV": -0.3}, "In 5s": {"electrons_per_atom": 1.2, "centre_eV": -6.2, "lower_mark_eV": -8.4, "upper_mark_eV": -2.5}, "In 5p": {"electrons_per_atom": 2.5, "centre_eV": -2.76, "lower_mark_eV": -6.3, "upper_mark_eV": -0.8}, "N 2p": {"electrons_per_atom": 4.1, "centre_eV": -5.44, "lower_mark_eV": -6.4, "upper_mark_eV": -4.2}}, "states_at_the_fermi_level_per_eV_per_atom": 0.6, "mean_states_per_eV_per_atom_in_ranges_from_the_fermi_level": {"−1.5 to 0 eV": 0.79, "−0.3 to 0 eV": 0.67, "0 to 0.3 eV": 0.56, "0 to 1.5 eV": 0.86}, "shares_at_the_fermi_level_percent": {"Ti 3d": 86, "In 5p": 7, "N 2p": 2, "In 5s": 1, "the rest": 5}, "states_at_the_fermi_level_per_eV_per_atom_of_its_element": {"Ti 3d": 0.86, "In 5s": 0.024, "In 5p": 0.21, "N 2p": 0.051}}, "ground_state": {"method": "r²SCAN", "program": "our DFT code", "energy_above_hull_meV_per_atom": 58, "magnetic_order": "none"}, "notes_on_the_results": {"notes": ["Within 1.5 eV of the Fermi level the density of states, per eV and atom and averaged over about 0.1 eV, is highest (1.14) at +1.30 eV. Within 1.5 eV of the Fermi level it is lowest (0.53) at −0.50 eV.", "The remaining notes are on the crystal's structure and ground state.", "The crystal lies 58 meV per atom above another structure of this formula, one from OQMD in space group Cmcm.", "Another structure of this formula, one from the Materials Project in space group Pm-3m, lies 25 meV per atom below the crystal."]}, "run_times": {"this_property": ["Our DFT code, r²SCAN single point with density of states (10 atoms, 10×10×10 k-mesh, 18×18×18 k-mesh for the density of states): 87 s on 16 vCPUs (AMD EPYC)."]}}